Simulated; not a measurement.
{"formula": "KYSiS4", "space_group": "P2_1", "property": "refractive index and optical absorption", "method": {"name": "r²SCAN by independent particles, moved to HSE06's gap, without excitons, local fields, phonons or spin–orbit coupling", "program": "dft", "known_error": "In our tests on 54 crystals with direct gaps over 1.2 eV, it missed the refractive index measured below the gap by 3% on average, while Abbe numbers were about a quarter too high, and absorption near the edge was often only half the measured."}, "notes": ["The onsets share the error of HSE06's gap. In our tests on 150 semiconductors to which it gave 1 to 4 eV, HSE06 missed the measured gap by 0.3 eV on average, and was up to about 1 eV too narrow in ionic ones.", "Coordinates of k are in the reciprocal axes of the conventional cell.", "The remaining notes are on the crystal's structure and ground state.", "The gap in r²SCAN is typically 20 to 30% too narrow, by our tests."], "structure": {"cell": {"a": 6.408, "b": 6.622, "c": 8.594, "beta": 107.49}, "sites": [["K", "2a", 0.232, 0, 0.4353], ["Y", "2a", 0.2702, 0.0217, 0.9499], ["Si", "2a", 0.2785, 0.4846, 0.1751], ["S", "2a", 0.0791, 0.4311, 0.9324], ["S", "2a", 0.0816, 0.4856, 0.3308], ["S", "2a", 0.4759, 0.7489, 0.2018], ["S", "2a", 0.4814, 0.7526, 0.7783]], "relaxed_in": "r²SCAN", "starting_structure": "a calculated one from the Materials Project"}, "values": {"refractive_index_at_long_wavelengths": 2.12, "electronic_permittivity": 4.5, "refractive_index_at_589_nm": 2.2, "refractive_index_at_589_nm_by_polarisation": {"nearly perpendicular to the ab plane": 2.15, "along b": 2.19, "at 4° from a": 2.25}, "birefringence_at_long_wavelengths": 0.083, "birefringence_at_589_nm": 0.098, "abbe_number": 21, "onset_of_direct_absorption_at_1_per_μm_eV": 4.12, "onset_above_band_gap_eV": 0.25, "onset_of_direct_absorption_at_10_per_μm_eV": 4.53, "direct_absorption_at_589_nm_per_μm": 0, "efficiency_of_an_ideal_solar_cell_0.5_μm_thick_by_direct_absorption_percent": 0.0}, "ground_state": {"method": "r²SCAN", "program": "dft", "energy_above_hull_meV_per_atom": 0, "magnetic_order": "none"}, "notes_on_the_results": {"notes": ["Every transition is moved up by 0.66 eV, which makes the least direct gap 3.91 eV, as in HSE06. The band gap in HSE06 is 3.87 eV, and without phonons nothing is absorbed between the two.", "The transition across r²SCAN's least direct gap, at the zone-boundary point k = (0.5, 0, −0.5), is forbidden or nearly so: its Kane energy 2|p|²/m is under 0.01 eV. The first transition at that point whose mean Kane energy is 1 eV or more lies 0.92 eV higher.", "Some polarisation reaches 1 per μm at 4.00 eV, and at 4.15 eV all of them do, a spread of 0.15 eV. The first polarisation lies along b and the last along b, 0° apart. In between, the strongest absorption falls back to 0.98 per μm, at 4.07 eV.", "Up to 11 eV, the mean ε₂, smoothed, has a peak of 7.9 at 7.8 eV."]}, "run_times": {"this_property": ["HSE06 single point with band energies (14 atoms, 18 k-points, bands at 7 k-points): 24 s on 16 vCPUs (AMD EPYC).", "r²SCAN single point with independent-particle optics, 2 runs (14 atoms, 54 k-points): 22 s (1 k-point for the optics, 39 empty bands) and 6.9 min (74 empty bands) on 4 vCPUs (AMD EPYC).", "Together these used 36 vCPU-minutes."]}}